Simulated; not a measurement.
{"formula": "C15H21NO2", "space_group": "P-1", "property": "spin–orbit splittings at the band edges", "method": {"name": "r²SCAN with spin–orbit coupling", "program": "dft", "known_error": "In our tests on 11 semiconductors with no atom heavier than tellurium, r²SCAN's split-off energies were typically 5% under the measured ones (in Carrier and Wei, arXiv:cond-mat/0403409), while its gaps are usually too narrow, and its spin splittings have had only one test against measurement (Sakano et al., arXiv:1205.3005)."}, "notes": ["The bands, and so the gap, were made self-consistent with spin–orbit coupling, with no atom moved.", "The crystal has an inversion, which with time reversal keeps every level twofold, so no band's spins are split.", "Coordinates of k are in the reciprocal axes of the conventional cell.", "The remaining notes are on the crystal's structure and ground state.", "In a crystal of molecules, the gap in r²SCAN+rVV10 was typically 35 to 45% narrower than by G₀W₀ in our tests."], "values": {"r²SCAN_gap_without_the_coupling_eV": 4.75, "r²SCAN_gap_with_the_coupling_eV": 4.75, "valence_top_at": "zone-boundary point k = (0, 0.5, 0)", "conduction_bottom_at": "near k = (0.02, 0.06, 0.17)", "valence_spin_splitting_meV": 0, "valence_spin_splitting_coefficient_α_eV_Å": 0, "conduction_spin_splitting_meV": 0, "conduction_spin_splitting_coefficient_α_eV_Å": 0}, "structure": {"cell": {"a": 6.003, "b": 10.917, "c": 11.116, "alpha": 118.12, "beta": 101.68, "gamma": 90.8}, "sites": [["C", "2i", 0.0131, 0.1266, 0.2924], ["C", "2i", 0.0507, 0.7266, 0.6819], ["C", "2i", 0.0657, 0.1323, 0.4363], ["C", "2i", 0.0389, 0.3545, 0.0305], ["C", "2i", 0.0945, 0.7102, 0.8133], ["C", "2i", 0.083, 0.338, 0.1494], ["C", "2i", 0.1814, 0.3059, 0.6942], ["C", "2i", 0.1823, 0.6775, 0.053], ["C", "2i", 0.1892, 0.9867, 0.8032], ["C", "2i", 0.2164, 0.0896, 0.2239], ["C", "2i", 0.2507, 0.2501, 0.5534], ["C", "2i", 0.2789, 0.3761, 0.5313], ["C", "2i", 0.3157, 0.7433, 0.8985], ["C", "2i", 0.3592, 0.7269, 0.0174], ["C", "2i", 0.4851, 0.1974, 0.5674], ["H", "2i", -0.0227, 0.6465, 0.3084], ["H", "2i", 0.0944, 0.8568, 0.5295], ["H", "2i", 0.1166, 0.0314, 0.4226], ["H", "2i", 0.1527, 0.219, 0.7146], ["H", "2i", 0.134, 0.0888, 0.8261], ["H", "2i", 0.1714, 0.466, 0.4141], ["H", "2i", 0.2165, 0.6637, 0.1451], ["H", "2i", 0.178, 0.3938, 0.0042], ["H", "2i", 0.1682, 0.0733, 0.1167], ["H", "2i", 0.2476, 0.9879, 0.9035], ["H", "2i", 0.2565, 0.3652, 0.2136], ["H", "2i", 0.3152, 0.3848, 0.78], ["H", "2i", 0.2668, -0.0087, 0.2173], ["H", "2i", 0.3172, 0.6264, 0.6287], ["H", "2i", 0.3339, 0.9728, 0.7546], ["H", "2i", 0.3655, 0.1693, 0.2811], ["H", "2i", 0.4549, 0.7808, 0.8708], ["H", "2i", 0.3826, 0.7153, 0.3594], ["H", "2i", 0.4787, 0.1227, 0.6066], ["H", "2i", 0.4672, 0.8542, 0.5331], ["H", "2i", 0.532, 0.7531, 0.0824], ["O", "2i", 0.2464, 0.7066, 0.6258], ["O", "2i", 0.4234, 0.4784, 0.6176], ["N", "2i", 0.143, 0.3777, 0.4204]], "relaxed_in": "r²SCAN+rVV10", "starting_structure": "a measured one from the Crystallography Open Database"}, "ground_state": {"method": "r²SCAN+rVV10", "program": "dft", "energy_above_hull_meV_per_atom": 106, "magnetic_order": "none"}, "notes_on_the_results": {"notes": ["Without the coupling, neither edge is a threefold level that lies clear of the other bands, so no split-off energy is given.", "The remaining notes are on the crystal's structure and ground state.", "Its volume ends 8% smaller than in the measured structure from which it began. The calculation leaves out thermal and zero-point expansion."]}, "run_times": {"this_property": ["r²SCAN single point, 2 runs (78 atoms): 20 s (16 k-points) and 35 s (72 k-points) on 16 vCPUs (Intel Xeon).", "r²SCAN single point with band energies, 2 runs (78 atoms, 16 k-points): 28 s (bands at 46 k-points) and 47 s (bands at 81 k-points) on 16 vCPUs (Intel Xeon).", "r²SCAN+SOC single point with band energies (78 atoms, 16 k-points, with a search for the band edges over many further k-points): 30 s on 16 vCPUs (Intel Xeon).", "Together these used 43 vCPU-minutes."]}}